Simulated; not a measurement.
{"formula": "InP3O9", "space_group": "Cc", "property": "band gap", "method": {"name": "HSE06, without phonons or spin–orbit coupling, but for the values that name the coupling", "program": "dft"}, "values": {"band_gap_eV": 6.65, "gap_type": "direct", "valence_top_at": "Γ", "conduction_bottom_at": "Γ", "least_direct_gap_eV": 6.65, "band_gap_with_spin_orbit_eV": 6.65}, "measured": ["Measured on In(PO3)3 (phase not stated): band gap 5.6 eV."], "structure": {"cell": {"a": 13.593, "b": 19.693, "c": 9.702, "beta": 127.11}, "sites": [["In", "4a", 0, 0.0778, 0], ["In", "4a", 0.0021, 0.4098, 0.0008], ["In", "4a", 0.4817, 0.257, 0.9643], ["P", "4a", 0.1365, 0.1942, 0.3074], ["P", "4a", 0.1373, 0.1367, 0.8175], ["P", "4a", 0.1469, 0.4724, 0.8344], ["P", "4a", 0.2246, 0.3595, 0.7051], ["P", "4a", 0.2523, 0.3091, 0.2565], ["P", "4a", 0.2648, 0.0254, 0.7778], ["P", "4a", 0.3433, 0.1378, 0.6526], ["P", "4a", 0.3475, 0.1992, 0.1485], ["P", "4a", 0.3547, 0.4695, 0.6695], ["O", "4a", 0.0282, 0.2155, 0.2989], ["O", "4a", 0.0413, 0.107, 0.8282], ["O", "4a", 0.0508, 0.4641, 0.8615], ["O", "4a", 0.0944, 0.167, 0.6495], ["O", "4a", 0.1088, 0.1622, 0.1481], ["O", "4a", 0.1313, 0.471, 0.2215], ["O", "4a", 0.132, 0.329, 0.0912], ["O", "4a", 0.1328, 0.3116, 0.5696], ["O", "4a", 0.147, 0.0044, 0.1285], ["O", "4a", 0.1567, 0.4023, 0.7638], ["O", "4a", 0.2159, 0.1919, 0.9655], ["O", "4a", 0.217, 0.143, 0.4634], ["O", "4a", 0.2303, 0.2555, 0.36], ["O", "4a", 0.2409, 0.0817, 0.8727], ["O", "4a", 0.2528, 0.4122, 0.6074], ["O", "4a", 0.2797, 0.4766, 0.0174], ["O", "4a", 0.3281, 0.065, 0.7071], ["O", "4a", 0.3307, 0.2695, 0.2106], ["O", "4a", 0.3344, 0.3625, 0.3815], ["O", "4a", 0.3417, 0.3329, 0.8631], ["O", "4a", 0.3471, 0.1905, 0.7659], ["O", "4a", 0.3599, 0.0193, 0.4206], ["O", "4a", 0.367, 0.1439, 0.2671], ["O", "4a", 0.3852, 0.4991, 0.8325], ["O", "4a", 0.4458, 0.2096, 0.1265], ["O", "4a", 0.4491, 0.1362, 0.6447], ["O", "4a", 0.4613, 0.4444, 0.6776]], "relaxed_in": "r²SCAN", "starting_structure": "a calculated one from the Materials Project"}, "ground_state": {"method": "r²SCAN", "program": "dft", "energy_above_hull_meV_per_atom": 0, "band_gap_eV": 5.45, "magnetic_order": "none"}, "notes_on_the_results": {"notes": ["Spin–orbit coupling doesn't change the gap in r²SCAN on this structure, and so is taken not to change HSE06's."], "on_the_method": {"known_error": "In our tests on 19 crystals other than halides to which it gave over 6 eV, HSE06 missed the measured gap, mostly an edge of absorption, by 0.65 eV on average, and was usually too narrow."}}, "run_times": {"this_property": ["HSE06 single point with band energies (78 atoms, 6 k-points, bands at 4 k-points): 78 s on 32 vCPUs (AMD EPYC).", "r²SCAN+SOC single point with band energies (78 atoms, 12 k-points, with a search for the band edges over many further k-points): 9.8 min on 16 vCPUs (AMD EPYC).", "Together these used 3.3 vCPU-hours.", "Of these, the runs added for a study of the band edges with spin–orbit coupling (methods run: r²SCAN+SOC) used 2.6 vCPU-hours.", "A calculation may also rest on runs that weren't added for it."]}}